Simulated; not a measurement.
{"formula": "C15H18N2O", "space_group": "P1", "property": "electric field gradients and quadrupole couplings", "method": {"name": "r²SCAN+rVV10", "program": "dft", "known_error": "In our tests on 74 crystals, 83 quadrupole couplings of various elements lay typically 10% from the measured ones, and within 25% four times in five, though small ones can be far off."}, "notes": ["The gradients are for atoms at rest. Vzz is the tensor's principal value of largest size. A coupling is the size of eQVzz/h, for the isotope's tabulated quadrupole moment Q (Stone, IAEA, INDC(NDS)-0833, 2021). A site's number counts its element's sites in the structure's order.", "Our tests had no ²H, and no ¹⁴N in a molecule. Where water or a CH₃, NH₃ or NH₄ group turns, a measured coupling is an average, and can be far smaller.", "The remaining notes are on the crystal's structure and ground state.", "In a crystal of molecules, the gap in r²SCAN+rVV10 was typically 35 to 45% narrower than by G₀W₀ in our tests."], "caution": "Some of these results are doubtful; see the notes after them.", "structure": {"cell": {"a": 5.086, "b": 8.707, "c": 14.269, "alpha": 82.56, "beta": 85.84, "gamma": 89.27}, "sites": [["C", "1a", 0, 0, 0], ["C", "1a", 0.0366, 0.6346, 0.5004], ["C", "1a", 0.0578, 0.1956, 0.5213], ["C", "1a", 0.0598, 0.9438, 0.8386], ["C", "1a", 0.1632, 0.846, 0.5614], ["C", "1a", 0.1806, 0.3284, 0.7016], ["C", "1a", 0.2388, 0.7456, 0.4969], ["C", "1a", 0.2236, 0.0928, 0.9853], ["C", "1a", 0.2819, 0.0383, 0.8229], ["C", "1a", 0.3097, 0.9765, 0.5892], ["C", "1a", 0.3188, 0.1977, 0.658], ["C", "1a", 0.3216, 0.4824, 0.1098], ["C", "1a", 0.3629, 0.1118, 0.897], ["C", "1a", 0.3869, 0.6057, 0.9417], ["C", "1a", 0.4326, 0.0676, 0.7277], ["C", "1a", 0.4294, 0.5789, 0.1821], ["C", "1a", 0.4544, 0.3248, 0.2445], ["C", "1a", 0.4717, 0.4979, 0.0143], ["C", "1a", 0.5254, 0.6269, 0.8533], ["C", "1a", 0.5608, 0.7299, 0.1412], ["C", "1a", 0.5593, 0.0572, 0.3362], ["C", "1a", 0.6138, 0.1841, 0.2692], ["C", "1a", 0.6927, 0.5086, 0.318], ["C", "1a", 0.6963, 0.4098, -0.0031], ["C", "1a", 0.7521, 0.5403, 0.8371], ["C", "1a", 0.7788, 0.9557, 0.3335], ["C", "1a", 0.8363, 0.4313, 0.9089], ["C", "1a", 0.842, 0.6714, 0.5665], ["C", "1a", 0.9194, 0.9251, 0.9266], ["C", "1a", 0.9602, 0.024, 0.2646], ["H", "1a", 0.003, 0.2861, 0.7442], ["H", "1a", 0.1545, 0.9875, 0.241], ["H", "1a", 0.1265, 0.4206, 0.6471], ["H", "1a", 0.1143, 0.5126, 0.1006], ["H", "1a", 0.2238, 0.2497, 0.475], ["H", "1a", 0.2098, 0.6731, 0.954], ["H", "1a", 0.3095, 0.3783, 0.7477], ["H", "1a", 0.2908, 0.1506, 0.0421], ["H", "1a", 0.2617, 0.6027, 0.2324], ["H", "1a", 0.2935, 0.3288, 0.3012], ["H", "1a", 0.4211, 0.752, 0.4531], ["H", "1a", 0.3777, 0.0389, 0.3799], ["H", "1a", 0.471, 0.0093, 0.5341], ["H", "1a", 0.4845, 0.2453, 0.6084], ["H", "1a", 0.428, 0.8018, 0.097], ["H", "1a", 0.4558, 0.7108, 0.7975], ["H", "1a", 0.5376, 0.1839, 0.886], ["H", "1a", 0.5253, 0.5275, 0.3692], ["H", "1a", 0.638, 0.094, 0.7378], ["H", "1a", 0.6138, 0.7956, 0.1973], ["H", "1a", 0.6535, 0.619, 0.5895], ["H", "1a", 0.7387, 0.7082, 0.0973], ["H", "1a", 0.7581, 0.3216, 0.0517], ["H", "1a", 0.8089, 0.6144, 0.3041], ["H", "1a", 0.8153, 0.4155, 0.3506], ["H", "1a", 0.7468, 0.8514, 0.9376], ["H", "1a", 0.8059, 0.8472, 0.3778], ["H", "1a", 0.8623, 0.5574, 0.7686], ["H", "1a", 0.8004, 0.8592, 0.6452], ["H", "1a", 0.8895, 0.9857, 0.0685], ["H", "1a", 0.9681, 0.242, 0.1831], ["H", "1a", 0.9542, 0.1188, 0.4817], ["H", "1a", 0.9224, 0.2869, 0.5398], ["H", "1a", 1.0112, 0.3623, 0.8969], ["H", "1a", 1.0002, 0.8822, 0.7824], ["H", "1a", 1.0342, 0.5387, 0.4597], ["O", "1a", 0.3345, 0.3251, 0.156], ["O", "1a", 0.4291, 0.9336, 0.6779], ["N", "1a", 0.1466, 0.109, 0.6073], ["N", "1a", 0.6071, 0.4666, 0.2301], ["N", "1a", 0.8584, 0.1614, 0.2261], ["N", "1a", 0.9209, 0.799, 0.603]], "relaxed_in": "r²SCAN+rVV10", "starting_structure": "a measured one from the Crystallography Open Database"}, "values": {"sites": {"C1": {"Vzz_1e21_V_per_m2": 2.93, "asymmetry": 0.15}, "C2": {"Vzz_1e21_V_per_m2": 1.25, "asymmetry": 0.11}, "C3": {"Vzz_1e21_V_per_m2": 2.41, "asymmetry": 0.23}, "C4": {"Vzz_1e21_V_per_m2": 2.8, "asymmetry": 0.14}, "C5": {"Vzz_1e21_V_per_m2": 1.91, "asymmetry": 0.92}, "C6": {"Vzz_1e21_V_per_m2": 0.75, "asymmetry": 0.45}, "C7": {"Vzz_1e21_V_per_m2": 1.66, "asymmetry": 0.07}, "C8": {"Vzz_1e21_V_per_m2": 3.12, "asymmetry": 0.06}, "C9": {"Vzz_1e21_V_per_m2": 2.66, "asymmetry": 0.41}, "C10": {"Vzz_1e21_V_per_m2": 3.13, "asymmetry": 0.7}, "C11": {"Vzz_1e21_V_per_m2": 1.99, "asymmetry": 0.32}, "C12": {"Vzz_1e21_V_per_m2": 3.91, "asymmetry": 0.19}, "C13": {"Vzz_1e21_V_per_m2": 2.89, "asymmetry": 0.12}, "C14": {"Vzz_1e21_V_per_m2": 2.91, "asymmetry": 0.1}, "C15": {"Vzz_1e21_V_per_m2": 3.88, "asymmetry": 0.19}, "C16": {"Vzz_1e21_V_per_m2": 1.99, "asymmetry": 0.32}, "C17": {"Vzz_1e21_V_per_m2": 3.03, "asymmetry": 0.69}, "C18": {"Vzz_1e21_V_per_m2": 2.65, "asymmetry": 0.42}, "C19": {"Vzz_1e21_V_per_m2": 3.13, "asymmetry": 0.05}, "C20": {"Vzz_1e21_V_per_m2": 0.79, "asymmetry": 0.33}, "C21": {"Vzz_1e21_V_per_m2": 1.73, "asymmetry": 0.1}, "C22": {"Vzz_1e21_V_per_m2": 1.92, "asymmetry": 0.85}, "C23": {"Vzz_1e21_V_per_m2": 2.31, "asymmetry": 0.18}, "C24": {"Vzz_1e21_V_per_m2": 2.82, "asymmetry": 0.14}, "C25": {"Vzz_1e21_V_per_m2": 2.92, "asymmetry": 0.16}, "C26": {"Vzz_1e21_V_per_m2": 1.45, "asymmetry": 0.23}, "C27": {"Vzz_1e21_V_per_m2": 3.14, "asymmetry": 0.05}, "C28": {"Vzz_1e21_V_per_m2": -2.2, "asymmetry": 0.33}, "C29": {"Vzz_1e21_V_per_m2": 3.12, "asymmetry": 0.05}, "C30": {"Vzz_1e21_V_per_m2": -2.27, "asymmetry": 0.3}, "H1": {"Vzz_1e21_V_per_m2": 2.8, "asymmetry": 0.03, "isotope": "2H", "quadrupole_coupling_size_MHz": 0.194, "highest_NQR_line_MHz": 0.146}, "H2": {"Vzz_1e21_V_per_m2": 2.96, "asymmetry": 0.1, "isotope": "2H", "quadrupole_coupling_size_MHz": 0.205, "highest_NQR_line_MHz": 0.159}, "H3": {"Vzz_1e21_V_per_m2": 2.74, "asymmetry": 0.03, "isotope": "2H", "quadrupole_coupling_size_MHz": 0.189, "highest_NQR_line_MHz": 0.144}, "H4": {"Vzz_1e21_V_per_m2": 2.58, "asymmetry": 0.06, "isotope": "2H", "quadrupole_coupling_size_MHz": 0.178, "highest_NQR_line_MHz": 0.136}, "H5": {"Vzz_1e21_V_per_m2": 2.57, "asymmetry": 0.07, "isotope": "2H", "quadrupole_coupling_size_MHz": 0.178, "highest_NQR_line_MHz": 0.136}, "H6": {"Vzz_1e21_V_per_m2": 2.84, "asymmetry": 0.07, "isotope": "2H", "quadrupole_coupling_size_MHz": 0.196, "highest_NQR_line_MHz": 0.151}, "H7": {"Vzz_1e21_V_per_m2": 2.76, "asymmetry": 0.03, "isotope": "2H", "quadrupole_coupling_size_MHz": 0.19, "highest_NQR_line_MHz": 0.144}, "H8": {"Vzz_1e21_V_per_m2": 2.79, "asymmetry": 0.06, "isotope": "2H", "quadrupole_coupling_size_MHz": 0.193, "highest_NQR_line_MHz": 0.147}, "H9": {"Vzz_1e21_V_per_m2": 2.48, "asymmetry": 0.03, "isotope": "2H", "quadrupole_coupling_size_MHz": 0.171, "highest_NQR_line_MHz": 0.13}, "H10": {"Vzz_1e21_V_per_m2": 2.41, "asymmetry": 0.01, "isotope": "2H", "quadrupole_coupling_size_MHz": 0.167, "highest_NQR_line_MHz": 0.126}, "H11": {"Vzz_1e21_V_per_m2": 3.02, "asymmetry": 0.07, "isotope": "2H", "quadrupole_coupling_size_MHz": 0.209, "highest_NQR_line_MHz": 0.16}, "H12": {"Vzz_1e21_V_per_m2": 2.99, "asymmetry": 0.06, "isotope": "2H", "quadrupole_coupling_size_MHz": 0.207, "highest_NQR_line_MHz": 0.158}, "H13": {"Vzz_1e21_V_per_m2": 2.41, "asymmetry": 0.01, "isotope": "2H", "quadrupole_coupling_size_MHz": 0.167, "highest_NQR_line_MHz": 0.126}, "H14": {"Vzz_1e21_V_per_m2": 2.48, "asymmetry": 0.03, "isotope": "2H", "quadrupole_coupling_size_MHz": 0.171, "highest_NQR_line_MHz": 0.13}, "H15": {"Vzz_1e21_V_per_m2": 2.76, "asymmetry": 0.03, "isotope": "2H", "quadrupole_coupling_size_MHz": 0.191, "highest_NQR_line_MHz": 0.144}, "H16": {"Vzz_1e21_V_per_m2": 2.79, "asymmetry": 0.06, "isotope": "2H", "quadrupole_coupling_size_MHz": 0.193, "highest_NQR_line_MHz": 0.147}, "H17": {"Vzz_1e21_V_per_m2": 2.83, "asymmetry": 0.07, "isotope": "2H", "quadrupole_coupling_size_MHz": 0.196, "highest_NQR_line_MHz": 0.15}, "H18": {"Vzz_1e21_V_per_m2": 2.58, "asymmetry": 0.06, "isotope": "2H", "quadrupole_coupling_size_MHz": 0.178, "highest_NQR_line_MHz": 0.136}, "H19": {"Vzz_1e21_V_per_m2": 2.58, "asymmetry": 0.06, "isotope": "2H", "quadrupole_coupling_size_MHz": 0.179, "highest_NQR_line_MHz": 0.136}, "H20": {"Vzz_1e21_V_per_m2": 2.74, "asymmetry": 0.03, "isotope": "2H", "quadrupole_coupling_size_MHz": 0.189, "highest_NQR_line_MHz": 0.143}, "H21": {"Vzz_1e21_V_per_m2": 2.96, "asymmetry": 0.1, "isotope": "2H", "quadrupole_coupling_size_MHz": 0.205, "highest_NQR_line_MHz": 0.159}, "H22": {"Vzz_1e21_V_per_m2": 2.8, "asymmetry": 0.03, "isotope": "2H", "quadrupole_coupling_size_MHz": 0.193, "highest_NQR_line_MHz": 0.146}, "H23": {"Vzz_1e21_V_per_m2": 2.93, "asymmetry": 0.05, "isotope": "2H", "quadrupole_coupling_size_MHz": 0.202, "highest_NQR_line_MHz": 0.154}, "H24": {"Vzz_1e21_V_per_m2": 2.78, "asymmetry": 0.05, "isotope": "2H", "quadrupole_coupling_size_MHz": 0.192, "highest_NQR_line_MHz": 0.147}, "H25": {"Vzz_1e21_V_per_m2": 2.76, "asymmetry": 0.06, "isotope": "2H", "quadrupole_coupling_size_MHz": 0.191, "highest_NQR_line_MHz": 0.146}, "H26": {"Vzz_1e21_V_per_m2": 2.85, "asymmetry": 0.06, "isotope": "2H", "quadrupole_coupling_size_MHz": 0.197, "highest_NQR_line_MHz": 0.151}, "H27": {"Vzz_1e21_V_per_m2": 2.96, "asymmetry": 0.07, "isotope": "2H", "quadrupole_coupling_size_MHz": 0.205, "highest_NQR_line_MHz": 0.157}, "H28": {"Vzz_1e21_V_per_m2": 2.88, "asymmetry": 0.06, "isotope": "2H", "quadrupole_coupling_size_MHz": 0.199, "highest_NQR_line_MHz": 0.152}, "H29": {"Vzz_1e21_V_per_m2": 3.32, "asymmetry": 0.12, "isotope": "2H", "quadrupole_coupling_size_MHz": 0.229, "highest_NQR_line_MHz": 0.179}, "H30": {"Vzz_1e21_V_per_m2": 2.87, "asymmetry": 0.06, "isotope": "2H", "quadrupole_coupling_size_MHz": 0.198, "highest_NQR_line_MHz": 0.152}, "H31": {"Vzz_1e21_V_per_m2": 3.37, "asymmetry": 0.12, "isotope": "2H", "quadrupole_coupling_size_MHz": 0.233, "highest_NQR_line_MHz": 0.182}, "H32": {"Vzz_1e21_V_per_m2": 2.68, "asymmetry": 0.06, "isotope": "2H", "quadrupole_coupling_size_MHz": 0.185, "highest_NQR_line_MHz": 0.142}, "H33": {"Vzz_1e21_V_per_m2": 2.79, "asymmetry": 0.06, "isotope": "2H", "quadrupole_coupling_size_MHz": 0.193, "highest_NQR_line_MHz": 0.148}, "H34": {"Vzz_1e21_V_per_m2": 2.86, "asymmetry": 0.06, "isotope": "2H", "quadrupole_coupling_size_MHz": 0.198, "highest_NQR_line_MHz": 0.151}, "H35": {"Vzz_1e21_V_per_m2": 2.92, "asymmetry": 0.05, "isotope": "2H", "quadrupole_coupling_size_MHz": 0.202, "highest_NQR_line_MHz": 0.154}, "H36": {"Vzz_1e21_V_per_m2": 3.06, "asymmetry": 0.07, "isotope": "2H", "quadrupole_coupling_size_MHz": 0.212, "highest_NQR_line_MHz": 0.163}, "O1": {"Vzz_1e21_V_per_m2": -18.6, "asymmetry": 0.93, "isotope": "17O", "quadrupole_coupling_size_MHz": 11.5, "highest_NQR_line_MHz": 3.08}, "O2": {"Vzz_1e21_V_per_m2": -18.7, "asymmetry": 0.92, "isotope": "17O", "quadrupole_coupling_size_MHz": 11.6, "highest_NQR_line_MHz": 3.1}, "N1": {"Vzz_1e21_V_per_m2": -10.7, "asymmetry": 0.04, "Vzz_axis": "at 71° to its shortest bond (to C)", "isotope": "14N", "quadrupole_coupling_size_MHz": 5.28, "highest_NQR_line_MHz": 4.01}, "N2": {"Vzz_1e21_V_per_m2": -10.7, "asymmetry": 0.02, "Vzz_axis": "at 71° to its shortest bond (to C)", "isotope": "14N", "quadrupole_coupling_size_MHz": 5.28, "highest_NQR_line_MHz": 3.99}, "N3": {"Vzz_1e21_V_per_m2": -4.74, "asymmetry": 0.27, "Vzz_axis": "at 88° to the line to its nearest atom, an H", "isotope": "14N", "quadrupole_coupling_size_MHz": 2.34, "highest_NQR_line_MHz": 1.92}, "N4": {"Vzz_1e21_V_per_m2": -4.73, "asymmetry": 0.27, "Vzz_axis": "at 88° to the line to its nearest atom, an H", "isotope": "14N", "quadrupole_coupling_size_MHz": 2.34, "highest_NQR_line_MHz": 1.91}}}, "ground_state": {"method": "r²SCAN+rVV10", "program": "dft", "energy_above_hull_meV_per_atom": 172, "magnetic_order": "none"}, "notes_on_the_results": {"notes": ["By Löwdin's projections, N1's p orbital along the axis of Vzz holds 1.67 electrons, and the two across it 1.13 each on average; N2's p orbital along the axis of Vzz holds 1.67 electrons, and the two across it 1.13 each on average; N3's p orbital along the axis of Vzz holds 1.51 electrons, and the two across it 1.25 each on average. These counts move charge from anions to cations, so they compare only between sites with like neighbours, and to about 0.03 electron. In our tests such counts followed large changes of a gradient, but not always those of about 10%.", "Where the asymmetry is near 1, Vzz's sign and axis say little.", "The remaining notes are on the crystal's structure and ground state.", "Its volume ends 7% smaller than in the measured structure from which it began. The calculation leaves out thermal and zero-point expansion."]}, "run_times": {"this_property": ["r²SCAN+rVV10 single point with electric field gradients (72 atoms, 60 k-points): 30 s on 16 vCPUs (Intel Xeon).", "r²SCAN+rVV10 single point (72 atoms, 60 k-points): 64 s on 16 vCPUs (Intel Xeon).", "Together these used 25 vCPU-minutes."]}}